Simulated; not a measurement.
{"formula": "V2Mo6Cr", "space_group": "P-3m1", "property": "electric field gradients and quadrupole couplings", "method": {"name": "r²SCAN", "program": "dft", "known_error": "In our tests on 74 crystals, 83 quadrupole couplings of various elements lay typically 10% from the measured ones, and within 25% four times in five, though small ones can be far off."}, "notes": ["The gradients are for atoms at rest. Vzz is the tensor's principal value of largest size. A coupling is the size of eQVzz/h, for the isotope's tabulated quadrupole moment Q (Stone, IAEA, INDC(NDS)-0833, 2021). A site's number counts its element's sites in the structure's order.", "The remaining notes are on the crystal's structure and ground state.", "r²SCAN puts the magnetic metals Cr, Fe and Co too low in energy beside many of their compounds, so one that has been made can seem unstable, most of all where that element is among its competing phases."], "caution": "Some of these results are doubtful; see the notes after them.", "values": {"sites": {"V": {"Vzz_1e21_V_per_m2": 0.0}, "Mo1": {"Vzz_1e21_V_per_m2": -0.64, "asymmetry": 0.0, "isotope": "95Mo", "quadrupole_coupling_size_MHz": 0.339, "highest_NQR_line_MHz": 0.102}, "Mo2": {"Vzz_1e21_V_per_m2": 0.08, "asymmetry": 0.0, "isotope": "95Mo", "quadrupole_coupling_size_MHz": 0.041, "highest_NQR_line_MHz": 0.012}, "Mo3": {"Vzz_1e21_V_per_m2": 0.47, "asymmetry": 0.0, "isotope": "95Mo", "quadrupole_coupling_size_MHz": 0.252, "highest_NQR_line_MHz": 0.076}, "Cr": {"Vzz_1e21_V_per_m2": -0.12, "asymmetry": 0.0, "isotope": "53Cr", "quadrupole_coupling_size_MHz": 0.426, "highest_NQR_line_MHz": 0.213}}}, "structure": {"cell": {"a": 4.364, "c": 7.984}, "sites": [["V", "2d", "1/3", "2/3", 0.445], ["Mo", "2c", 0, 0, 0.3338], ["Mo", "2d", "1/3", "2/3", 0.109], ["Mo", "2d", "1/3", "2/3", 0.7762], ["Cr", "1a", 0, 0, 0]], "relaxed_in": "r²SCAN", "starting_structure": "a calculated one from the Alexandria database"}, "ground_state": {"method": "r²SCAN", "program": "dft", "energy_above_hull_meV_per_atom": 76, "magnetic_order": "none"}, "notes_on_the_results": {"notes": ["At V, Vzz is under 0.005 in size, and is counted as zero.", "At Mo1, Mo2, Mo3 and Cr, a coarser mesh of k-points may change the gradient by up to a quarter, or by 0.04 × 10²¹ V/m² where it is small."]}, "run_times": {"this_property": ["r²SCAN single point with electric field gradients, 2 runs (9 atoms): 15 s (1,800 k-points) and 24 s (3,600 k-points) on 16 vCPUs (AMD EPYC)."]}}